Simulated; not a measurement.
{"formula": "Hf3VMn8", "space_group": "P3m1", "property": "electric field gradients and quadrupole couplings", "method": {"name": "r²SCAN", "program": "dft", "known_error": "In our tests on 74 crystals, none a known magnet or with a U, 83 quadrupole couplings lay typically 10% from the measured ones, but small ones can be far off, and in four salts with nearly degenerate d orbitals Fe's Mössbauer splittings were mostly 1.6 to 3 times too large."}, "notes": ["The gradients are for atoms at rest. Vzz is the tensor's principal value of largest size. A coupling is the size of eQVzz/h, for the isotope's tabulated quadrupole moment Q (Stone, IAEA, INDC(NDS)-0833, 2021). A site's number counts its element's sites in the structure's order.", "Spin–orbit coupling is left out, which can move the gradients at and beside Hf. In our tests it moved some heavy elements' by next to nothing, and Bi's in Bi₂Se₃ by over half.", "The remaining notes are on the crystal's structure and ground state.", "r²SCAN can give a metal moments that are too large, or that the real one lacks, and can choose the wrong order.", "r²SCAN's large moments on Mn made several metals' volumes over 5% too large in our tests."], "caution": "The crystal's structure or ground state is in some doubt; see the notes after the results.", "values": {"sites": {"Hf1": {"Vzz_1e21_V_per_m2": -6.4, "asymmetry": 0.19, "isotope": "177Hf", "quadrupole_coupling_size_MHz": 521, "highest_NQR_line_MHz": 111}, "Hf2": {"Vzz_1e21_V_per_m2": -6.6, "asymmetry": 0.11, "isotope": "177Hf", "quadrupole_coupling_size_MHz": 538, "highest_NQR_line_MHz": 115}, "Hf3": {"Vzz_1e21_V_per_m2": 4.55, "asymmetry": 0.6, "isotope": "177Hf", "quadrupole_coupling_size_MHz": 371, "highest_NQR_line_MHz": 76.5}, "V": {"Vzz_1e21_V_per_m2": -1.56, "asymmetry": 0.34, "Vzz_axis": "towards a neighbouring Hf", "isotope": "51V", "quadrupole_coupling_size_MHz": 1.96, "highest_NQR_line_MHz": 0.414}, "Mn1": {"Vzz_1e21_V_per_m2": -2.77, "asymmetry": 0.16, "isotope": "55Mn", "quadrupole_coupling_size_MHz": 22.1, "highest_NQR_line_MHz": 6.61}, "Mn2": {"Vzz_1e21_V_per_m2": -3.15, "asymmetry": 0.37, "isotope": "55Mn", "quadrupole_coupling_size_MHz": 25.2, "highest_NQR_line_MHz": 7.36}, "Mn3": {"Vzz_1e21_V_per_m2": 1.24, "asymmetry": 0.57, "isotope": "55Mn", "quadrupole_coupling_size_MHz": 9.87, "highest_NQR_line_MHz": 2.8}, "Mn4": {"Vzz_1e21_V_per_m2": -2.1, "asymmetry": 0.69, "isotope": "55Mn", "quadrupole_coupling_size_MHz": 16.8, "highest_NQR_line_MHz": 4.67}}}, "structure": {"cell": {"a": 5.116, "c": 8.171}, "sites": [["Hf", "1a", 0, 0, 0], ["Hf", "1a", 0, 0, 0.3682], ["Hf", "1b", "1/3", "2/3", 0.5137], ["V", "1b", "1/3", "2/3", 0.8719], ["Mn", "1c", "2/3", "1/3", 0.4379], ["Mn", "1c", "2/3", "1/3", 0.9365], ["Mn", "3d", 0.4952, 0.5048, 0.1848], ["Mn", "3d", 0.8376, 0.1624, 0.6899]], "relaxed_in": "r²SCAN", "starting_structure": "a calculated one, made by putting other elements into a structure from the Materials Project or the Crystallography Open Database and relaxing it with the learned potential PET-OMat"}, "ground_state": {"method": "r²SCAN", "program": "dft", "energy_above_hull_meV_per_atom": 49, "magnetic_order": "antiferromagnetic"}, "notes_on_the_results": {"notes": ["By Löwdin's projections, V's d orbitals hold 3.86 electrons, and dxy + dx²−y² − (dxz + dyz)/2 − dz² is −0.06, with z along the axis of Vzz. These counts move charge from anions to cations, so they compare only between sites with like neighbours, and to about 0.03 electron. A positive imbalance makes Vzz more positive, but uneven p orbitals, which aren't counted, often outweigh it.", "At Hf1, Hf2, Hf3, Mn1, Mn2, Mn3 and Mn4, a coarser mesh of k-points may change the gradient by up to a quarter, or by 0.04 × 10²¹ V/m² where it is small.", "The gradients are those of the magnetic state, whose order, uneven filling of the orbitals or slight distortion can give a site a gradient or an asymmetry that the structure's symmetry forbids. Where it makes a site's atoms differ, the largest is given. Vzz runs from +0.87 to +1.24 at Mn3 and from −2.10 to −1.79 at Mn4. An NQR line leaves out the hyperfine field of that order, which would split it.", "The remaining notes are on the crystal's structure and ground state.", "In its magnetic order, a distortion strains the crystal by up to 1.2% and shifts atoms by up to 0.08 Å, which is averaged out in the structure that is given."]}, "run_times": {"this_property": ["r²SCAN single point with electric field gradients, 2 runs (24 atoms, spin-polarised): 4.9 min (240 k-points) and 18 min (480 k-points) on 16 vCPUs (AMD EPYC).", "r²SCAN single point (24 atoms, 240 k-points, spin-polarised): 6.4 min on 16 vCPUs (AMD EPYC).", "Together these used 7.9 vCPU-hours."]}}